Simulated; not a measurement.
{"formula": "TiMoSn", "space_group": "I4/mmm", "property": "relaxed structure and formation energy", "method": {"name": "r²SCAN", "program": "dft", "known_error": "On alloys and other crystals with few anions or none in our tests, it missed measured formation enthalpies by 0.05 eV per atom and volumes by 1.5% on average. Its competing phases and elements may have used any of our builds. Put on one zero, their energies agreed within 0.13 meV per atom in nine of ten, but about one magnetic run in fifty ended in another state."}, "notes": ["A learned potential took the relaxation's first steps, and DFT finished it. No distortion of lower symmetry was looked for, except any that an order of spins or orbitals brings, so the crystal may be unstable against one.", "The values with spin–orbit coupling rest on a further run, with no atom moved and the spins started along c. All the others leave it out.", "The hull is built from a list of measured and predicted phases of these elements, in the same method. Most of those were relaxed by a learned potential and then loosely by DFT, which in a few left the potential's cell as it was.", "In our tests the cohesive energies of 22 transition metals missed by 0.4 eV per atom on average, and a compound carries its elements' errors in proportion.", "The states at the Fermi level are averaged over about 0.1 eV.", "The formation energy is relative to ω-Ti (lower in r²SCAN than its usual form), bcc Mo and grey Sn.", "Our list of phases has no other structure of this formula, so none was compared.", "r²SCAN puts grey tin, the reference for Sn, about 0.1 eV per atom too far below white tin, the metal (against the real difference in Mehl et al., arXiv:2010.07168). So a metal's formation energy can be about 0.1 eV too high for each Sn atom, as our fit to measured intermetallics also finds, with a wide scatter. That changes its energy above the hull only where elemental Sn is a competing phase."], "caution": "Some of these results are doubtful; see the notes after them.", "structure": {"cell": {"a": 3.241, "c": 21.764}, "sites": [["Ti", "4e", 0, 0, 0.1459], ["Mo", "4e", 0, 0, 0.2842], ["Sn", "4e", 0, 0, 0.4335]], "relaxed_in": "r²SCAN", "before_relaxation": {"source": "a calculated one from the Alexandria database", "space_group": "I4/mmm", "cell": {"a": 3.17, "c": 23.019}, "sites": [["Ti", "4e", 0, 0, 0.1471], ["Mo", "4e", 0, 0, 0.2824], ["Sn", "4e", 0, 0, 0.4368]]}}, "values": {"formation_energy_eV_per_atom": -0.154, "energy_above_hull_meV_per_atom": 97, "cohesive_energy_eV_per_atom": 4.68, "band_gap_eV": 0.0, "states_at_fermi_level_per_eV_per_atom": 0.85, "unenhanced_sommerfeld_coefficient_mJ_per_K2_per_mol_of_atoms": 2.0, "density_g_per_cm3": 7.63, "volume_Å3_per_atom": 19.05, "magnetic_order": "antiferromagnetic", "kind_of_order_is_decided_in_this_method": false, "net_moment_μB_per_formula_unit": 0.0, "formation_energy_with_spin_orbit_eV_per_atom": -0.153, "band_gap_with_spin_orbit_eV": 0.0, "states_at_fermi_level_with_spin_orbit_per_eV_per_atom": 0.86, "dimensions_of_bonding": 3, "is_polar": false, "nearest_neighbours_Å": {"Mo–Mo": 2.73, "Ti–Mo": 2.75, "Ti–Sn": 2.87}, "neighbours": {"Ti": "5 Mo (4 at 2.75 and 1 at 3.01 Å), 4 Sn at 2.87 Å and 4 Ti at 3.24 Å", "Mo": "8 Mo (4 at 2.73 and 4 at 3.24 Å), 5 Ti (4 at 2.75 and 1 at 3.01 Å) and 1 Sn at 3.25 Å", "Sn": "4 Ti at 2.87 Å, 5 Sn (1 at 2.89 and 4 at 3.24 Å) and 1 Mo at 3.25 Å"}, "lowest_mixture_of_other_formulas": [{"formula": "Ti2Sn3", "space_group": "Cmce", "share_of_atoms": 0.439, "formation_energy_eV_per_atom": -0.303, "structure_is_from": "the Materials Project"}, {"formula": "TiMo15", "space_group": "Cmmm", "share_of_atoms": 0.281, "formation_energy_eV_per_atom": -0.049, "structure_is_by_analogy": true}, {"formula": "Ti2MoSn", "space_group": "Cmcm", "share_of_atoms": 0.281, "formation_energy_eV_per_atom": -0.372, "structure_is_by_analogy": true}], "energy_above_that_mixture_meV_per_atom": 97}, "notes_on_the_results": {"notes": ["The magnetic order is undecided, since the lowest states are too close to rank with confidence. DFT often gives a metal weak moments that the real one lacks, so this one's may not be real."]}, "run_times": {"relaxation_and_ground_state": ["The learned potential PET-MAD, first guess at the structure, which DFT may not use (6 atoms): 11 s on 4 vCPUs (AMD EPYC).", "r²SCAN single point, 14 runs: from 6 s (6 atoms, 288 k-points, light settings) to 52 s (12 atoms, 144 k-points, spin-polarised, light settings) on 4 vCPUs (AMD EPYC), summing to 3.9 min.", "r²SCAN single point, 2 runs (12 atoms, spin-polarised): 22 s (512 k-points) and 28 s (196 k-points, light settings) on 16 vCPUs (AMD EPYC).", "r²SCAN relaxation (6 atoms, 324 k-points, 6 steps): 13 s on 4 vCPUs (AMD EPYC).", "r²SCAN single point with band energies (12 atoms, 512 k-points, bands at 120 k-points, spin-polarised): 35 s on 16 vCPUs (AMD EPYC).", "r²SCAN single point with density of states (12 atoms, 98 k-points, 784-point k-mesh for the density of states, spin-polarised): 22 s on 16 vCPUs (AMD EPYC).", "r²SCAN+SOC single point with density of states (12 atoms, 98 k-points, 784-point k-mesh for the density of states): 52 s on 16 vCPUs (AMD EPYC).", "Together these used 60 vCPU-minutes."]}}